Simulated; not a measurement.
{"formula": "ZrSe2", "space_group": "P-3m1", "property": "an insulator's quasiparticle gap, as photoemission measures it", "method": {"name": "G₀W₀, starting from the crystal as relaxed in r²SCAN+rVV10", "program": "dft", "settings": {"start": "PBE"}, "as_run": ["G₀W₀ from PBE, by the DFT code, on the structure that r²SCAN+rVV10 relaxed in the DFT code, with the screening's full dependence on frequency and without spin–orbit coupling or phonons."], "by_quantity": ["band gap, least direct gap: G₀W₀ from PBE"], "in_general": "One step of many-body perturbation theory corrects a starting functional's band edges for screened exchange and correlation. Excitons, phonons and spin–orbit coupling, which usually lower absorption edges, are left out. Started from r²SCAN it averaged 0.1 eV above 24 simple solids' measured gaps, and started from HSE06 0.3, scattering by 0.2. From r²SCAN, shallow filled d levels left gaps too narrow, by 1.4 eV in CuCl and 0.5 in ZnO, probably partly because our basis is incomplete. The DFT code calculates the quasiparticle levels. Our own scripts extrapolate them in plane waves and k-points, interpolate the corrections onto the crystal's denser bands, and for heavy atoms may estimate spin–orbit coupling from its effect in r²SCAN.", "caveats": ["One step of GW depends on its start. From PBE it usually leaves gaps too narrow, most with shallow filled d levels, or where it more than doubles PBE's gap."]}, "notes": ["G₀W₀ from PBE, by the DFT code, on the structure that r²SCAN+rVV10 relaxed in the DFT code, with the screening's full dependence on frequency and without spin–orbit coupling or phonons."], "caution": "Some of these results are doubtful; see the notes after them.", "structure": {"cell": {"a": 3.788, "c": 6.183}, "sites": [["Zr", "1a", 0, 0, 0], ["Se", "2d", "1/3", "2/3", 0.2537]], "relaxed_in": "r²SCAN+rVV10", "starting_structure": "a calculated one from the Materials Project"}, "values": {"band_gap_by_G₀W₀_from_PBE_in_eV": 1.17, "least_direct_gap_by_G₀W₀_from_PBE_in_eV": 2.02, "excess_of_the_least_direct_gap_over_the_band_gap_by_G₀W₀_from_PBE_in_eV": 0.86}, "notes_on_the_results": {"notes": ["Band gap by G₀W₀: 1.17 eV, indirect, from Γ to L. The least direct gap is 2.02 eV, at Γ.", "In PBE, G₀W₀'s two edge states lie 0.31 eV apart. With bare exact exchange in place of PBE's exchange and correlation they would lie 6.6 eV apart, so screening takes back 5.4 eV. The quasiparticles' weights Z are 0.74 at the top and 0.73 at the bottom.", "Convergence: 240 k-points, with the screening and the empty bands cut off at 100 eV, give an unconverged 1.01 eV. Extrapolating the mesh, from 144 and 240 points, changes that by +0.05 eV. Extrapolating the basis, by runs with harder PAW files and cutoffs of up to 400 eV on a coarser mesh, and by a remainder that is fitted to higher cutoffs in small cells, changes it by +0.11 eV. An edge lies between the mesh's points, where the correction is interpolated. The numerical error is about ±0.07 eV, mostly from the basis.", "Spin–orbit coupling narrows r²SCAN's gap by 0.13 eV."], "on_the_method": {"caveats": ["An edge lies between the mesh's points, where the correction is interpolated. The numerical error is about ±0.07 eV, mostly from the basis."], "uncertainty_of_the_calculation": {"band gap": "0.07 eV"}}}, "run_times": {"this_calculation": ["G₀W₀@PBE quasiparticle energies with their ground state, 3 runs (3 atoms): from 42 s (4×4×4 k-mesh, 196 bands, 100 eV screening cutoff) to 3.0 min (144 k-points, 196 bands, 100 eV screening cutoff) on 4 vCPUs (Intel Xeon), summing to 6.5 min.", "G₀W₀@PBE quasiparticle energies with their ground state, 2 runs (3 atoms): 4.3 min (240 k-points, 196 bands, 100 eV screening cutoff) and 4.6 min (4×4×4 k-mesh, 754 bands, 260 eV screening cutoff) on 16 vCPUs.", "G₀W₀@PBE quasiparticle energies with their ground state (3 atoms, 4×4×4 k-mesh, 1,418 bands, 400 eV screening cutoff): 13 min on 60 vCPUs (AMD EPYC).", "PBE ground state for G₀W₀, unfinished (3 atoms, 2×2×2 k-mesh): 3 s on 4 vCPUs (Intel Xeon).", "r²SCAN+rVV10 single point with band energies (3 atoms, 320 k-points, bands at 50 k-points): 11 s on 4 vCPUs (Intel Xeon).", "r²SCAN single point, 2 runs (3 atoms): 5 s (144 k-points) and 7 s (576 k-points) on 4 vCPUs (Intel Xeon).", "r²SCAN single point with band energies, 3 runs (3 atoms, 320 k-points): from 4 s (bands at 12 k-points) to 9 s (bands at 33 k-points) on 4 vCPUs (Intel Xeon), summing to 21 s.", "r²SCAN+SOC single point with band energies (3 atoms, 240 k-points, with a search for the band edges over many further k-points): 8 s on 4 vCPUs (Intel Xeon).", "Together these used 16 vCPU-hours."]}}